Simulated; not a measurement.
{"fragment": "AlH3(N(CH3)3)", "formula": "AlC3H12N", "face": "θ-CuAl₂(101)", "about": "Part of a network of reactions for the thermal atomic layer deposition of CuAl2 on itself. The slab was cut from the crystal at rev-vdW-DF2's lattice (a = 6.044, c = 4.870 Å), and is 6.3 Å thick, with its lowest 42% of atoms held and Al and Cu outermost. In rev-vdW-DF2 its surface energy is 20% above that of the lowest face that was tried, (001), at chemical potentials midway between those of the film's equilibria with its two neighbouring solids. In rev-vdW-DF2's tests of this slab with Cl, CO and an adatom, a finer k-mesh than the energies' moved an energy of adsorption by up to 0.03 eV (2.5%), a wider cell (where the site was the same) by 0.01 eV (1.1%), and more held layers by 0.11 eV (10.4%), where the percentages are of those energies' mean size. By rev-vdW-DF2's static energies this ending would take up more Al even at the film's Al-poor limit, so a lone fragment here binds to a face that would probably be partly covered. The film is taken to be this form of the crystal, though it may grow in another, or be amorphous.", "method": "Plane-wave PAW DFT. rev-vdW-DF2 made the structures and vibrations, from starts that learned potentials proposed, and r²SCAN+rVV10, optB88-vdW and RPBE are single points on those structures. optB88-vdW is close kin to rev-vdW-DF2, so their agreement shows little, and RPBE has no dispersion, so it binds large fragments too weakly. A star marks what is adsorbed. Each fragment is alone in its cell on a clean face, where a film that grows is crowded and rough. Energies are electronic, with no zero-point energy unless they say so. The slab is Al48Cu24, with its lowest 30 atoms held, in a cell of 1.41 nm² by 25 Å, with a dipole correction. Its k-mesh is 2×2 shifted for structures and 3×3 shifted for energies, which are extrapolated from a Gaussian smearing of 0.2 eV. Each energy had a search for lower electronic states. rev-vdW-DF2's also tested for a magnet, and the other methods have spin only where it found one. Free molecules and solids were relaxed in rev-vdW-DF2 too, in cells and meshes of their own, and each method has one cutoff for them and the slab. Atoms count as bonded within 1.22 times the sum of their covalent radii plus 0.1 Å, and hollows of different stacking aren't told apart. Wavenumbers are with the slab held still, so by the reduced mass the stretch of a bond to one of its atoms is too low, by up to about half where that atom is much the lighter.", "search": "The learned potential PET-MAD relaxed 112 starts, which were made by bringing the free molecule down onto the face, and as that could put its centre on the slab, 72 more that were docked. It then tried 96 changes to the lowest. Another learned potential relaxed 144 more starts. DFT relaxed 5 of the proposed structures.", "known_errors": ["Against 9 binding energies of H, O and small molecules on Ru, Rh and Ir, derived from measurements, the mean absolute error was 0.33 eV (29% of the mean size) in rev-vdW-DF2, 0.49 (43%) in r²SCAN+rVV10, 0.33 (29%) in optB88-vdW and 0.29 (25%) in RPBE. In rev-vdW-DF2, all of them were too strong. RPBE's error is mostly that of NH₃ and two alkanes, which it binds too weakly or not at all. In rev-vdW-DF2, 7 differences between them of over 0.2 eV (0.61 on average) were 25% off, and 100% had the right sign. So rev-vdW-DF2 missed our pass mark (0.2 eV and 25%, with differences under 50% off and 85% right in sign). Trends between faces are barely tested. No measured case had a halogen, a precursor or a large ligand, or was on Mo or a compound.", "In all 26 whole reactions that were checked against tabulated enthalpies (of metal halides, carbonyls and RuO₄), all four methods put the way from the gaseous precursor to the film too far uphill, by a mean 1.6 to 1.9 eV a molecule (47% to 57% of the mean size). Their spread doesn't show this error, and how it's shared among the steps is unknown.", "A random 75 early fragments were searched again, about three times as hard and from another seed. In rev-vdW-DF2 that found a state over 0.1 eV lower (3% of a mean formation energy) in 6 of them, by at most 0.8 eV. The larger ones among them had had about 50 to 65 starts on PET-MAD, where later ones have 112."], "first_starts_that_became_something_else_on_PET-MAD": {"AlH2(N(CH3)3)* + H*": 16}, "adsorption_energy_eV": {"reaction": "AlH3(N(CH3)3)(g) → AlH3(N(CH3)3)*", "rev-vdW-DF2": -1.18, "r²SCAN+rVV10": -1.4, "optB88-vdW": -1.16, "RPBE": -0.29, "range": "1.11 eV, 110% of their mean size (0.24 eV without RPBE)", "signs": "agree"}, "formation_energy_eV": {"reaction": "Al(solid) + 3 CH4(g) + NH3(g) → AlH3(N(CH3)3)* + 1.5 H2(g)", "rev-vdW-DF2": 1.42, "r²SCAN+rVV10": 1.52, "optB88-vdW": 1.23, "RPBE": 3.08, "range": "1.85 eV, 102% of their mean size (0.29 eV without RPBE)", "signs": "agree"}, "desorption": {"about": "Whole, by detailed balance with an ideal gas, assuming that every collision sticks with no barrier, on 15 sites a nm². It may react sooner. The adsorbate's atoms vibrate harmonically on a rigid slab, with imaginary modes and those under 50 cm⁻¹ raised to that, which understates the entropy of what is loosely bound.", "°C": [200, 300, 400], "rev-vdW-DF2_zero_point_change_on_adsorbing_eV": 0.03, "free_energy_of_adsorption_at_10_Pa_eV": {"rev-vdW-DF2": [0.13, 0.4, 0.66], "r²SCAN+rVV10": [-0.09, 0.18, 0.44], "optB88-vdW": [0.15, 0.42, 0.69]}, "log10_rate_constant_per_s": {"rev-vdW-DF2": [5.3, 7.4, 8.8], "r²SCAN+rVV10": [3.0, 5.5, 7.2], "optB88-vdW": [5.6, 7.6, 9.0], "range": [2.6, 2.1, 1.8]}, "unbound_at_this_structure_or_too_weakly_bound_for_a_rate_in": ["RPBE"]}, "in_rev-vdW-DF2": {"bonded": "Al to 3 Al and 1 Cu; H to 1 Al (×2); H to 2 Al", "bonds_to_the_slab_Å": {"Al1–Cu(s)": [2.48], "Al1–Al(s)": [2.82, 2.9, 3.08], "H15–Al(s)": [1.83], "H16–Al(s)": [1.76, 1.76], "H17–Al(s)": [1.8]}, "own_bonds_Å": {"Al1–N6": 2.09, "C2–N6": 1.48, "N6–C7": 1.48, "N6–C11": 1.48, "Al1–H15": 1.7, "Al1–H17": 1.75}, "bader_charge_e": -0.84, "bader_charges_e": {"Al1": 1.67, "C2": 0.29, "N6": -1.12, "C7": 0.28, "C11": 0.28}, "work_function_eV": {"clean": 4.6, "with_it": 3.29}, "d_band_centre_of_the_bonded_atoms_when_clean_eV": -3.3, "largest_move_of_a_slab_atom_Å": 0.67, "wavenumbers_cm-1": "34 53 59 103 129 175 234 242 269 289 292 307 410 413 483 516 565 626 735 797 876 982 985 1035 1078 1080 1155 1211 1223 1228 1240 1390 1391 1424 1428 1431 1433 1447 1451 1453 1462 1567 2918 2923 2931 3003 3006 3016 3029 3036 3047", "poses_and_their_eV_above_it_on_the_structures_mesh": [["Al to 3 Al and 1 Cu; H to 1 Al (×2); H to 2 Al", 0.0], ["Al to 2 Al and 1 Cu; H to 1 Cu; H to 1 Al", 0.15], ["Al to 2 Al and 1 Cu; H to 1 Al (×3)", 0.18], ["Al to 3 Al and 1 Cu; H to 1 Al and 1 Cu; H to 1 Al (×2)", 0.24], ["Al to 1 Al and 1 Cu; H to 1 Al; H to 1 Al and 1 Cu", 0.27]], "structure_Å": "Al1 0.00 0.00 1.13; C2 -0.90 -0.40 3.90; H3 -1.38 -1.31 3.51; H4 -0.71 -0.52 4.98; H5 -1.57 0.45 3.73; N6 0.38 -0.18 3.18; C7 1.28 -1.33 3.39; H8 0.81 -2.25 3.01; H9 1.49 -1.46 4.47; H10 2.22 -1.17 2.85; C11 1.02 1.06 3.68; H12 1.21 0.99 4.76; H13 1.97 1.21 3.15; H14 0.37 1.92 3.48; H15 -0.95 -1.41 1.12; H16 -0.92 0.34 -0.70; H17 -1.44 0.94 1.42; Al(s) 0.18 -0.27 -1.93; Al(s) -2.17 1.46 -0.14; Cu(s) 2.08 -0.26 -0.20; Al(s) 1.23 2.22 -0.10; Al(s) -2.21 -2.12 -0.01"}, "notes_on_the_results": {"doubts": ["It is 0.15 eV higher in rev-vdW-DF2 in the lowest pose found with no bond past the usual limit."]}, "run_times": ["a search for a fragment's poses with the learned potential PET-MAD (89 atoms): 1,087 s on 16 vCPUs (AMD EPYC).", "relaxations with a learned potential, and not DFT (89 atoms): 27 s on one shared H100.", "rev-vdW-DF2 relaxation of a slab, 6 runs (72 to 89 atoms): 53 to 457 s each on 16 vCPUs (AMD EPYC, Intel Xeon).", "rev-vdW-DF2 single point on a slab, with a search for lower electronic states, 3 runs (72 to 89 atoms): 18 to 295 s each on 16 vCPUs (AMD EPYC, Intel Xeon).", "r²SCAN+rVV10 single point on a slab, with a search for lower electronic states, 2 runs (72 to 89 atoms): 322 to 500 s each on 16 vCPUs (Intel Xeon).", "optB88-vdW single point on a slab, with a search for lower electronic states, 2 runs (72 to 89 atoms): 32 to 54 s each on 16 vCPUs (AMD EPYC, Intel Xeon).", "RPBE single point on a slab, with a search for lower electronic states, 2 runs (72 to 89 atoms): 27 to 52 s each on 16 vCPUs (AMD EPYC, Intel Xeon).", "rev-vdW-DF2 force constants of an adsorbate by finite differences in the DFT code, 3 runs (89 atoms): 585 to 1,589 s each on 16 vCPUs (AMD EPYC, Intel Xeon)."]}